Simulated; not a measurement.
{"formula": "BaSr2GaO4F", "space_group": "I4/mcm", "property": "point defect", "of": {"defect": "Ga vacancy"}, "method": {"name": "HSE06 supercell at one k-point, with the atoms held where r²SCAN left them after a search in PBEsol, and corrected for its size", "program": "VASP 6.6.1, with our DFT code for the band gap and the permittivities, and pydefect 0.10.1 for the correction", "known_error": "This sort of defect wasn't checked systematically, but donors' levels deeper than 0.1 eV were 0.3 eV from measured ones on average, and anion vacancies' 0.5 eV; it binds localised holes less deeply than our study in r²SCAN, by up to 2 eV in the widest gaps."}, "notes": ["Charges from +3 to −3 were calculated, in a supercell of 72 atoms whose images lie 9.8 Å apart. There, at one mean-value k-point, away from Γ, VASP relaxed 47 defect structures with PBEsol, and then, with r²SCAN, the best at each charge that the defect held. A relaxation stops, often at its first step in the second functional, once it is predicted to gain under 4 meV more in the first or 8 meV in the second, and that gain is counted. One that runs out of steps may have up to 50 meV left. The size correction (after Kumagai and Oba) uses a static permittivity of 13.5 to 14.7 by axis.", "Only the nearest neighbours are listed, so longer bonds may be left out.", "The remaining notes are on the crystal's structure and ground state.", "The gap in r²SCAN is typically 20 to 30% too narrow, by our tests."], "caution": "Some of these results are doubtful; see the notes after them.", "values": {"host_band_gap_eV": 5.73, "stable_charges": [3, 2, 1, -1, -3], "further_charges_may_be_stable": true, "transition_levels": [{"charges": "+3/+2", "above_valence_band_eV": 0.7, "below_conduction_band_eV": 5.03}, {"charges": "+2/+1", "above_valence_band_eV": 1.21, "below_conduction_band_eV": 4.53}, {"charges": "+1/-1", "above_valence_band_eV": 1.82, "below_conduction_band_eV": 3.91}, {"charges": "-1/-3", "above_valence_band_eV": 2.31, "below_conduction_band_eV": 3.42}]}, "structure": {"cell": {"a": 6.904, "c": 11.427}, "sites": [["Ba", "4a", 0, 0, 0.25], ["Sr", "8h", 0.1676, 0.6676, 0], ["Ga", "4b", 0, 0.5, 0.25], ["O", "16l", 0.1432, 0.6432, 0.3577], ["F", "4c", 0, 0, 0]], "relaxed_in": "r²SCAN", "starting_structure": "a calculated one from the Materials Cloud three-dimensional crystals database, as copied in the data set Massive Atomic Diversity"}, "ground_state": {"method": "r²SCAN", "program": "our DFT code", "energy_above_hull_meV_per_atom": 0, "magnetic_order": "none"}, "notes_on_the_results": {"notes": ["VASP then ran HSE06 on eight of the defect's structures and on the perfect cell, with the atoms held. Those are the states that were stable in r²SCAN or might become so, and the hybrid hasn't tested any other charge. The valence-band top is the perfect cell's highest level, moved by r²SCAN's step from its k-point to the true top, and the gap of 5.7 eV is HSE06's by our DFT code.", "A hybrid can put a charge's structures and spins in another order than r²SCAN does, and tends to favour bonds between anions. So any other one that r²SCAN had relaxed was to be repeated too, if by r²SCAN's differences of energy it would come within 0.2 eV of being stable in HSE06, or within 0.8 eV where it has more such bonds than r²SCAN's choice. That added three runs, at a charge of +3, +1 and −1. For the charge of −1, a state with one more such bond and no unpaired electron lies 0.38 eV below the first one that HSE06 ran, and takes its place. r²SCAN had put it 0.11 eV above its own choice.", "As the Fermi level rises through the gap, the defect's charge goes from +3 to +2, then +1, then −1, then −3. (+3/+2) lies 0.70 eV above the valence-band top and 5.03 eV below the conduction-band bottom. (+2/+1) lies 1.21 eV above the valence-band top and 4.53 eV below the conduction-band bottom. (+1/−1) lies 1.82 eV above the valence-band top and 3.91 eV below the conduction-band bottom. It takes more than one electron at once, but there the charge 0 lies 0.04 eV higher, so near that a negative U isn't shown. (−1/−3) lies 2.31 eV above the valence-band top and 3.42 eV below the conduction-band bottom. It takes more than one electron at once, but there the charge −2 lies 0.06 eV higher, so near that a negative U isn't shown.", "Counting from the valence-band top, the study from r²SCAN's energies, in the same gap, has (+3/+2) at 0.57 eV; (+2/+1) at 1.31 eV; (+1/0) at 1.56 eV; (0/−1) at 1.84 eV; (−1/−2) unsettled at 1.88 eV; (−2/−3) at 2.67 eV. That study's energy at a charge of −2 isn't plain r²SCAN's, whose self-interaction tends to spread a carrier. The trapped hole's energy is taken from its orbital, as calculated in the same structure without that carrier.", "At a charge of −3, its 4 nearest O (at first 1.86 Å away) move about 0.25 Å outwards. At a charge of −1, its 4 nearest O (at first 1.86 Å away) move by up to 0.3 Å outwards and 0.3 Å inwards, and two O have formed a bond of 1.50 Å. At a charge of +1, its 4 nearest O (at first 1.86 Å away) move about 0.3 Å inwards, and 4 atoms have between them formed 2 O–O bonds of 1.53 Å. At a charge of +2, with one unpaired electron and 76% of the atoms' spin on two O, one O atom nearby moves 1.1 Å towards the site, and then has 1 O at 1.43 Å, while one other O atom moves 1.1 Å towards the site, and 4 atoms have between them formed 2 O–O bonds of 1.42 Å. At a charge of +3, one O atom nearby moves 1.3 Å towards the site, and then has 2 O at 1.38 to 1.62 Å, while one other O atom moves 1.3 Å towards the site, and 4 atoms have between them formed 2 O–O bonds of 1.38 Å.", "At a charge of +3, HSE06 leaves a force of 1.0 eV/Å, net of any in the perfect cell, on an atom, so that state might gain up to some tenths of an eV by relaxing. With self-interaction taken out, the study in r²SCAN traps a hole 2.67 eV from the valence-band top, at a charge of −2. Methods can differ by half an eV or more on such a carrier, even on one structure.", "At a charge of +2 at least one starting structure didn't settle, or rearranged the whole cell, and is left out. At a charge of −1 or above, the vacancy's holes can bond the anions around it in many ways. So further starting structures brought those anions together, or moved one towards the empty site. The most promising new structures, if any, were also relaxed in r²SCAN, and count where it finds them clearly lower. A still lower one isn't ruled out.", "In the study in r²SCAN, the last hole at a charge of +3 is bound hardly more deeply, if at all, than one that traps itself in the perfect crystal, which gains 0.75 eV with its self-interaction avoided. So it may belong or pass to the host, and that charge may not be stable. HSE06 often makes so wide a gap too narrow, by a few tenths of an eV or, in the widest, by over 2 eV, so levels may lie further from one edge or both than is given, and one just inside the true gap may be missed."]}, "run_times": {"this_property": ["Our DFT code, r²SCAN single point (18 atoms, 32 k-points): 5 s on 4 vCPUs (Intel Xeon 6975P-C).", "Our DFT code, HSE06 single point with band energies (18 atoms, 3×3×3 k-mesh, bands at 1 k-point): 40 s on 16 vCPUs (AMD EPYC).", "Our DFT code, r²SCAN single point with band energies (18 atoms, 75 k-points, bands at 4 k-points): 12 s on 4 vCPUs (AMD EPYC).", "Our DFT code, r²SCAN DFPT Γ-point phonons, permittivity and Born charges with their ground state (18 atoms, 32 k-points, further k-points of its own for the field's response): 28 s on 16 vCPUs (AMD EPYC).", "pydefect, finite-size charge corrections, 67 runs: 2 to 4 s each on 4 vCPUs, summing to 3.0 min.", "Its runs, timed or not, include those on the perfect crystal, and the semilocal search for the defect's structures."]}}